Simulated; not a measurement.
{"material": "amorphous Be₀.₉Si₀.₁O₁.₁ on monolayer WS₂", "family": "amorphous insulators on monolayer channels", "design": {"channel": "WS2", "host": "Be", "guest": "Si", "share": 0.1, "nitrogen": 0}, "what": "one periodic stack of amorphous Be₀.₉Si₀.₁O₁.₁ and monolayer WS₂, with two interfaces", "formula": "Be68W12H8O88S24Si8", "method": "A stack is periodic, with one perfect trigonal prismatic sheet of 12 formula units between the two faces of a film of the insulator. The film was melted and quenched alone by the learned potential PET-MAD, with every mass set to 25 u, and four hydrogens on each face, which extra anions balance (two H₂O in an oxide). Restraints kept it within 21 Å, the anions apart, and each hydrogen on an anion near its face. That potential, with D3's dispersion, laid the sheet on the film and set the stack's height. Then r²SCAN+rVV10 relaxed its atoms for up to about eight steps at Γ, and r²SCAN at one other k-point lined up the sheet and the film's middle by the potentials at their atoms. The insulator's edges are medians over 6 cells of the glass alone, which PET-MAD quenched and r²SCAN relaxed. They are from PBE0 with 1/ε∞ of exact exchange, in one snapshot of PET-MAD's zero-point and 300 K vibrations. The sheet is cut from the 2H crystal, as r²SCAN+rVV10 relaxes that. Its edges are the free sheet's in HSE06, each moved as spin–orbit coupling moves r²SCAN's. The code is our DFT code, but for the crystal, the spin–orbit shifts and the glass's ε∞, which are VASP's.", "check_against_measurements": {"summary": "This method failed its check, against 20 barriers for holes by photoemission on MoS₂ and WS₂ of one or more layers. A change of insulator was 1.31 eV off (root mean square), where 0.5 was allowed and predicting no change gives 1.28. The values were 1.0 eV off, and the worst, one each of TiO₂ and ZnO, 2.5 eV. Three changes of channel on silica were 0.95 eV off, against 0.57. Six conduction edges by internal photoemission were from 0.4 eV too low to 1.4 eV too high. These figures are from before hydrogen was tethered to the anions in the melt. The channel's gap, which the barrier for electrons subtracts, is unchecked, as are the density, the permittivity and the bonds.", "properties": {}}, "caveats": ["The barriers rest on the dipoles of the film's faces, which the potential and the assumed amount of hydrogen set, and the standard errors leave that out. The potential feels no long-range field, and nothing keeps a film unpolarised. So a stack's barriers are for the film's middle, between faces whose own can differ by 2 eV. An insulator that is grown on a sheet may meet it quite differently, and its screening of the sheet's gap isn't included.", "A stack has a gap if r²SCAN gives it over 0.3 eV at its one k-point. The others are averaged in, and the mean is unsound if they are the majority.", "By our own rule, a cell is partly crystallised if its cations' strongest Bragg peak is over half a perfect crystal's. Glassy ones have 0.15 to 0.4 of it, and some lie between.", "The hybrid's gaps of these glasses can miss those of real films by about 2 eV either way. Silica's is 9.9 eV against a measured 8.9 (Afanas'ev and Stesmans, 2000).", "The quick quench leaves defects in some films, such as molecules of water, or silicon with under four anions."], "this_stack": {"electron_barrier_ev": 3.645, "hole_barrier_ev": 2.749, "r2scan_gap_at_one_k_point_ev": 2.465}, "mean_of_all_stacks": {"electron_barrier_ev": 3.267, "hole_barrier_ev": 3.126, "percent_with_a_gap": 100.0}, "partly_crystallised": false, "strongest_bragg_peak_of_the_cations": 0.123, "closest_pair_across_without_hydrogen": {"atoms": "S–O", "angstrom": 2.9}, "hydrogens_on_no_anion": 0, "oxygens_with_two_or_more_hydrogens": 2, "silicons_with_under_four_anions": 0, "quench_ps": 15.3, "structure_from_learned_potential": {"lattice_angstrom": [[10.97, 0.0, 0.0], [-5.485, 9.5, 0.0], [0.0, 0.0, 23.894]], "sites_fractional": [["W", 0.1728, 0.6787, 0.0567], ["S", 0.8388, 0.343, 0.9914], ["S", 0.84, 0.3438, 0.1226], ["W", 0.3393, 0.0112, 0.0581], ["S", 0.0058, 0.6774, 0.9918], ["S", 0.0063, 0.6761, 0.1227], ["W", 0.1729, 0.1767, 0.0574], ["S", 0.8397, 0.8437, 0.9926], ["S", 0.8394, 0.8443, 0.1231], ["W", 0.3413, 0.5104, 0.0568], ["S", 0.0059, 0.1761, 0.9917], ["S", 0.007, 0.1786, 0.1228], ["W", 0.5072, 0.8442, 0.0577], ["S", 0.1721, 0.5091, 0.9925], ["S", 0.1736, 0.5119, 0.1198], ["W", 0.5063, 0.3433, 0.0576], ["S", 0.1727, 0.0097, 0.9923], ["S", 0.1727, 0.0109, 0.1234], ["W", 0.6728, 0.6765, 0.0578], ["S", 0.34, 0.3431, 0.9916], ["S", 0.3392, 0.3444, 0.1227], ["W", 0.8397, 0.011, 0.0578], ["S", 0.5072, 0.678, 0.9921], ["S", 0.5055, 0.6767, 0.1229], ["W", 0.673, 0.1769, 0.0575], ["S", 0.3413, 0.8468, 0.993], ["S", 0.3394, 0.8432, 0.1228], ["W", 0.839, 0.5096, 0.0572], ["S", 0.506, 0.1764, 0.9923], ["S", 0.507, 0.1775, 0.1232], ["W", 0.0065, 0.8438, 0.0579], ["S", 0.6724, 0.5101, 0.9922], ["S", 0.6731, 0.5101, 0.1232], ["W", 0.0043, 0.342, 0.0568], ["S", 0.6732, 0.0102, 0.9921], ["S", 0.6729, 0.0108, 0.1232], ["Be", 0.6639, 0.6444, 0.2869], ["Be", 0.2199, 0.8529, 0.5847], ["Be", 0.0958, 0.8354, 0.4691], ["O", 0.1796, 0.7053, 0.609], ["O", 0.1584, 0.9177, 0.6254], ["O", 0.7771, 0.5111, 0.3859], ["Si", 0.821, 0.3435, 0.6129], ["Si", 0.0245, 0.5494, 0.4707], ["Be", 0.9363, 0.1848, 0.6536], ["Be", 0.004, 0.3241, 0.3977], ["O", 0.1628, 0.2452, 0.2697], ["Be", 0.7931, 0.3967, 0.8016], ["Be", 0.9549, 0.1825, 0.5641], ["O", 0.8972, 0.1692, 0.5014], ["Be", 0.4524, 0.9848, 0.647], ["O", 0.4075, 0.4007, 0.5887], ["O", 0.3589, 0.8832, 0.692], ["O", 0.1453, 0.4608, 0.2319], ["O", 0.9151, 0.6907, 0.6285], ["Be", 0.3316, 0.5508, 0.657], ["Be", 0.4187, 0.2326, 0.4918], ["O", 0.7607, 0.8045, 0.6319], ["Be", 0.278, 0.8061, 0.4705], ["O", 0.7995, 0.7602, 0.3666], ["O", 0.4726, 0.0776, 0.3432], ["O", 0.5508, 0.8357, 0.5945], ["Be", 0.623, 0.1934, 0.8621], ["Be", 0.0311, 0.8128, 0.6649], ["O", 0.6943, 0.5192, 0.2828], ["O", 0.3193, 0.2421, 0.4432], ["Be", 0.1931, 0.9712, 0.364], ["O", 0.3366, 0.9554, 0.8487], ["O", 0.6763, 0.2529, 0.4268], ["Be", 0.3469, 0.0303, 0.5355], ["Be", 0.5857, 0.1295, 0.4651], ["Be", 0.8538, 0.5735, 0.2752], ["Be", 0.4072, 0.1773, 0.3195], ["O", 0.3974, 0.4627, 0.3933], ["Be", 0.8428, 0.6474, 0.5099], ["Be", 0.7941, 0.6934, 0.6036], ["Be", 0.4165, 0.8022, 0.7287], ["Be", 0.9883, 0.1339, 0.8002], ["O", 0.9905, 0.0738, 0.6003], ["O", 0.161, 0.9739, 0.7785], ["O", 0.1263, 0.3226, 0.4319], ["O", 0.7873, 0.3575, 0.6796], ["Be", 0.8984, 0.9572, 0.6483], ["O", 0.1368, 0.7153, 0.8038], ["O", 0.9425, 0.4498, 0.771], ["O", 0.9083, 0.9712, 0.7949], ["O", 0.9548, 0.2384, 0.8249], ["Si", 0.867, 0.3324, 0.2898], ["Be", 0.7801, 0.1739, 0.8218], ["O", 0.617, 0.053, 0.8464], ["O", 0.0081, 0.9399, 0.6901], ["O", 0.8694, 0.5251, 0.4915], ["O", 0.3867, 0.764, 0.5051], ["O", 0.5408, 0.3855, 0.5018], ["Be", 0.7126, 0.8188, 0.3985], ["O", 0.3532, 0.4898, 0.5023], ["Be", 0.8591, 0.663, 0.3649], ["Be", 0.1316, 0.5536, 0.5837], ["O", 0.2839, 0.6807, 0.8857], ["O", 0.4296, 0.2469, 0.2541], ["O", 0.0146, 0.3638, 0.3275], ["Be", 0.3832, 0.3023, 0.7067], ["O", 0.788, 0.7844, 0.2593], ["Be", 0.5064, 0.479, 0.6397], ["O", 0.9415, 0.7943, 0.4902], ["Be", 0.4722, 0.4627, 0.5267], ["O", 0.7574, 0.1579, 0.7524], ["O", 0.1436, 0.9557, 0.4222], ["Be", 0.8389, 0.8725, 0.3169], ["O", 0.5916, 0.8588, 0.7058], ["O", 0.808, 0.9263, 0.4482], ["O", 0.5498, 0.7439, 0.414], ["Be", 0.6699, 0.4308, 0.3382], ["O", 0.6682, 0.3887, 0.77], ["Be", 0.2681, 0.5214, 0.7431], ["Si", 0.7941, 0.0682, 0.4533], ["O", 0.0686, 0.6865, 0.6985], ["Be", 0.9362, 0.9252, 0.4751], ["Be", 0.1234, 0.1227, 0.5527], ["O", 0.8697, 0.2254, 0.6043], ["Be", 0.6718, 0.432, 0.5398], ["O", 0.9688, 0.0285, 0.324], ["O", 0.5421, 0.3921, 0.6774], ["O", 0.1675, 0.708, 0.2485], ["Be", 0.0633, 0.2299, 0.4847], ["O", 0.5183, 0.3121, 0.357], ["O", 0.4101, 0.7982, 0.794], ["O", 0.2276, 0.8631, 0.3364], ["O", 0.0642, 0.0749, 0.4888], ["O", 0.1166, 0.7053, 0.4441], ["Be", 0.302, 0.599, 0.52], ["O", 0.2445, 0.1052, 0.3301], ["O", 0.8967, 0.2266, 0.2501], ["Si", 0.3911, 0.9071, 0.351], ["O", 0.6274, 0.0071, 0.4649], ["O", 0.0116, 0.3017, 0.6988], ["Be", 0.164, 0.0333, 0.66], ["Be", 0.2057, 0.878, 0.8071], ["Be", 0.0115, 0.6259, 0.6349], ["Be", 0.4985, 0.834, 0.4486], ["O", 0.385, 0.2538, 0.767], ["O", 0.956, 0.4251, 0.4246], ["O", 0.5044, 0.6149, 0.6539], ["Be", 0.451, 0.8588, 0.5604], ["Be", 0.2352, 0.1422, 0.7905], ["O", 0.718, 0.596, 0.553], ["O", 0.6053, 0.0837, 0.662], ["Be", 0.0366, 0.3953, 0.8055], ["O", 0.9608, 0.6919, 0.3128], ["Be", 0.139, 0.2873, 0.7186], ["Be", 0.123, 0.1218, 0.3091], ["O", 0.1289, 0.2768, 0.5468], ["O", 0.3014, 0.6429, 0.7013], ["O", 0.5071, 0.2305, 0.8572], ["O", 0.7174, 0.9199, 0.3379], ["Be", 0.0338, 0.9807, 0.754], ["O", 0.5413, 0.653, 0.3125], ["O", 0.1149, 0.1701, 0.761], ["O", 0.9157, 0.4783, 0.2529], ["O", 0.8641, 0.1565, 0.3949], ["Be", 0.8551, 0.0582, 0.3465], ["O", 0.3868, 0.8656, 0.4164], ["Be", 0.5211, 0.3001, 0.7986], ["Si", 0.0714, 0.3184, 0.2663], ["Be", 0.3432, 0.2388, 0.6033], ["Be", 0.2682, 0.4096, 0.5634], ["O", 0.2811, 0.1872, 0.6614], ["Be", 0.2293, 0.7376, 0.6752], ["O", 0.3993, 0.9595, 0.584], ["O", 0.2389, 0.1409, 0.8607], ["O", 0.83, 0.0398, 0.6785], ["Be", 0.2886, 0.3976, 0.4421], ["O", 0.774, 0.3059, 0.8511], ["Be", 0.5666, 0.8066, 0.3178], ["O", 0.1313, 0.5392, 0.5151], ["Be", 0.6049, 0.2168, 0.3681], ["Be", 0.6634, 0.3799, 0.7052], ["Be", 0.0457, 0.6198, 0.757], ["Be", 0.0785, 0.5499, 0.2361], ["O", 0.9739, 0.4844, 0.6059], ["Be", 0.4879, 0.6119, 0.3744], ["Be", 0.3599, 0.1018, 0.8618], ["Be", 0.1839, 0.0975, 0.4476], ["O", 0.2619, 0.5289, 0.596], ["O", 0.2185, 0.8797, 0.5154], ["O", 0.4425, 0.8303, 0.309], ["Be", 0.2572, 0.6755, 0.8166], ["Si", 0.6912, 0.0397, 0.7027], ["Be", 0.7975, 0.4117, 0.428], ["Be", 0.1133, 0.7514, 0.3008], ["Be", 0.4661, 0.9358, 0.8295], ["O", 0.6999, 0.3327, 0.5738], ["O", 0.4547, 0.1134, 0.4897], ["O", 0.2898, 0.1449, 0.5511], ["O", 0.2895, 0.4136, 0.7057], ["Be", 0.4232, 0.34, 0.3962], ["O", 0.196, 0.5067, 0.7989], ["O", 0.723, 0.2928, 0.3186], ["Si", 0.6047, 0.783, 0.6449], ["Be", 0.883, 0.3219, 0.7228], ["H", 0.3514, 0.2642, 0.248], ["H", 0.7909, 0.8229, 0.2228], ["H", 0.5161, 0.3378, 0.2516], ["H", 0.2677, 0.7413, 0.252], ["H", 0.2293, 0.6005, 0.9099], ["H", 0.2721, 0.2309, 0.8782], ["H", 0.8329, 0.898, 0.8153], ["H", 0.2832, 0.7609, 0.9025]]}, "structure_after_r2scan": {"lattice_angstrom": [[10.97, 0.0, 0.0], [-5.485, 9.5, 0.0], [0.0, 0.0, 23.894]], "sites_fractional": [["W", 0.2715, 0.7105, 0.0557], ["S", 0.938, 0.3772, 0.9895], ["S", 0.9366, 0.3768, 0.1207], ["W", 0.4376, 0.0438, 0.0562], ["S", 0.1028, 0.711, 0.991], ["S", 0.1031, 0.7094, 0.1209], ["W", 0.2708, 0.2108, 0.056], ["S", 0.9378, 0.8778, 0.9899], ["S", 0.9371, 0.8776, 0.1216], ["W", 0.4382, 0.5439, 0.0555], ["S", 0.1043, 0.211, 0.9901], ["S", 0.1037, 0.2109, 0.1216], ["W", 0.6044, 0.8776, 0.0556], ["S", 0.2712, 0.5429, 0.9903], ["S", 0.2728, 0.5446, 0.1209], ["W", 0.6041, 0.377, 0.0555], ["S", 0.2714, 0.0443, 0.9905], ["S", 0.2706, 0.044, 0.1218], ["W", 0.7712, 0.7108, 0.0555], ["S", 0.4371, 0.3766, 0.9899], ["S", 0.4379, 0.3778, 0.1214], ["W", 0.9373, 0.0441, 0.0556], ["S", 0.6046, 0.711, 0.9898], ["S", 0.6045, 0.7108, 0.1212], ["W", 0.771, 0.2103, 0.0554], ["S", 0.4378, 0.8779, 0.9903], ["S", 0.4376, 0.8768, 0.1217], ["W", 0.936, 0.5427, 0.0554], ["S", 0.604, 0.2097, 0.9901], ["S", 0.605, 0.2109, 0.1215], ["W", 0.1038, 0.8781, 0.056], ["S", 0.7701, 0.5435, 0.9896], ["S", 0.7705, 0.5438, 0.1213], ["W", 0.1044, 0.3776, 0.0559], ["S", 0.771, 0.0438, 0.9896], ["S", 0.7706, 0.0438, 0.1213], ["Be", 0.6428, 0.6391, 0.2852], ["Be", 0.1983, 0.8453, 0.5847], ["Be", 0.075, 0.8281, 0.4694], ["O", 0.1586, 0.6982, 0.6092], ["O", 0.1338, 0.9077, 0.6249], ["O", 0.7537, 0.5048, 0.386], ["Si", 0.8007, 0.3356, 0.6139], ["Si", 0.0047, 0.5426, 0.4698], ["Be", 0.9141, 0.1761, 0.6549], ["Be", 0.9855, 0.3177, 0.3971], ["O", 0.1435, 0.2349, 0.2658], ["Be", 0.7758, 0.3902, 0.8039], ["Be", 0.9336, 0.1752, 0.5652], ["O", 0.8767, 0.1648, 0.5023], ["Be", 0.4309, 0.9795, 0.6482], ["O", 0.3862, 0.392, 0.5909], ["O", 0.3364, 0.8786, 0.6933], ["O", 0.1229, 0.4496, 0.2262], ["O", 0.8918, 0.6807, 0.6275], ["Be", 0.3074, 0.5437, 0.6581], ["Be", 0.3981, 0.2257, 0.4917], ["O", 0.7384, 0.7959, 0.6328], ["Be", 0.2579, 0.7992, 0.4709], ["O", 0.7836, 0.7569, 0.3684], ["O", 0.4523, 0.071, 0.3438], ["O", 0.5298, 0.8284, 0.5957], ["Be", 0.6058, 0.1861, 0.8661], ["Be", 0.0063, 0.8029, 0.6642], ["O", 0.6733, 0.5137, 0.2829], ["O", 0.298, 0.2348, 0.4436], ["Be", 0.1724, 0.9661, 0.3643], ["O", 0.3154, 0.9468, 0.8499], ["O", 0.6564, 0.2462, 0.426], ["Be", 0.3267, 0.0231, 0.5355], ["Be", 0.5648, 0.1229, 0.4643], ["Be", 0.8325, 0.5615, 0.2764], ["Be", 0.3877, 0.1693, 0.3193], ["O", 0.3766, 0.456, 0.3935], ["Be", 0.822, 0.6396, 0.5103], ["Be", 0.7698, 0.6843, 0.6037], ["Be", 0.3947, 0.7969, 0.7295], ["Be", 0.9714, 0.1277, 0.8011], ["O", 0.9698, 0.0663, 0.6011], ["O", 0.1405, 0.9651, 0.778], ["O", 0.1071, 0.3182, 0.4329], ["O", 0.7695, 0.3512, 0.6808], ["Be", 0.8763, 0.9489, 0.6487], ["O", 0.1168, 0.7086, 0.8028], ["O", 0.9236, 0.4426, 0.7726], ["O", 0.892, 0.9647, 0.7963], ["O", 0.9371, 0.2317, 0.8263], ["Si", 0.8464, 0.3191, 0.287], ["Be", 0.7617, 0.1667, 0.8234], ["O", 0.5988, 0.0456, 0.8489], ["O", 0.9851, 0.9303, 0.6906], ["O", 0.8503, 0.5184, 0.4912], ["O", 0.3675, 0.758, 0.5058], ["O", 0.5191, 0.3771, 0.5028], ["Be", 0.6942, 0.8132, 0.3997], ["O", 0.3354, 0.4837, 0.5035], ["Be", 0.8409, 0.658, 0.3658], ["Be", 0.111, 0.5469, 0.5834], ["O", 0.2533, 0.6898, 0.8874], ["O", 0.4136, 0.2337, 0.2528], ["O", 0.9957, 0.3507, 0.3241], ["Be", 0.3769, 0.2707, 0.7063], ["O", 0.7696, 0.7807, 0.2594], ["Be", 0.4779, 0.4668, 0.6446], ["O", 0.9209, 0.7875, 0.4909], ["Be", 0.4556, 0.4583, 0.5288], ["O", 0.7368, 0.1496, 0.7541], ["O", 0.1228, 0.9497, 0.4228], ["Be", 0.8208, 0.8666, 0.3182], ["O", 0.5692, 0.8516, 0.7068], ["O", 0.7871, 0.9203, 0.4495], ["O", 0.5302, 0.7381, 0.4135], ["Be", 0.6413, 0.4335, 0.3404], ["O", 0.6507, 0.3823, 0.7724], ["Be", 0.2463, 0.5166, 0.7433], ["Si", 0.7744, 0.0631, 0.4541], ["O", 0.0445, 0.6784, 0.6984], ["Be", 0.9151, 0.9183, 0.4758], ["Be", 0.1019, 0.1156, 0.5531], ["O", 0.8466, 0.2155, 0.6055], ["Be", 0.6493, 0.4231, 0.5409], ["O", 0.9507, 0.0237, 0.3242], ["O", 0.5248, 0.3811, 0.6788], ["O", 0.1504, 0.6934, 0.2536], ["Be", 0.0429, 0.2252, 0.4855], ["O", 0.4964, 0.306, 0.3564], ["O", 0.3912, 0.7926, 0.7952], ["O", 0.2067, 0.8578, 0.3372], ["O", 0.0426, 0.0688, 0.489], ["O", 0.097, 0.6992, 0.4437], ["Be", 0.2832, 0.5928, 0.5212], ["O", 0.2256, 0.1008, 0.3304], ["O", 0.8779, 0.2172, 0.2455], ["Si", 0.3698, 0.9007, 0.3516], ["O", 0.6072, 0.0012, 0.4648], ["O", 0.9892, 0.2918, 0.6999], ["Be", 0.1422, 0.0225, 0.6603], ["Be", 0.1861, 0.8707, 0.8062], ["Be", 0.9893, 0.6171, 0.6348], ["Be", 0.479, 0.8277, 0.4488], ["O", 0.3699, 0.2352, 0.7678], ["O", 0.9376, 0.4213, 0.4221], ["O", 0.4825, 0.6071, 0.6561], ["Be", 0.4315, 0.8532, 0.5612], ["Be", 0.216, 0.1318, 0.7904], ["O", 0.6947, 0.5879, 0.5526], ["O", 0.5838, 0.0778, 0.6639], ["Be", 0.0186, 0.389, 0.8073], ["O", 0.9397, 0.6818, 0.3135], ["Be", 0.1204, 0.2821, 0.719], ["Be", 0.1043, 0.116, 0.3077], ["O", 0.1086, 0.2705, 0.5478], ["O", 0.2794, 0.6396, 0.7021], ["O", 0.4885, 0.2218, 0.8608], ["O", 0.6989, 0.9148, 0.3383], ["Be", 0.0125, 0.9715, 0.7543], ["O", 0.5222, 0.6475, 0.3127], ["O", 0.0986, 0.1651, 0.7616], ["O", 0.8951, 0.4688, 0.2523], ["O", 0.8463, 0.1506, 0.3958], ["Be", 0.8369, 0.053, 0.3473], ["O", 0.3666, 0.8585, 0.4168], ["Be", 0.5049, 0.2902, 0.8016], ["Si", 0.0521, 0.3082, 0.2619], ["Be", 0.3232, 0.2297, 0.603], ["Be", 0.2486, 0.403, 0.5643], ["O", 0.2662, 0.1738, 0.6618], ["Be", 0.2074, 0.7326, 0.6758], ["O", 0.379, 0.9534, 0.5849], ["O", 0.2198, 0.1343, 0.8607], ["O", 0.8076, 0.0309, 0.6795], ["Be", 0.2696, 0.3924, 0.4434], ["O", 0.7561, 0.299, 0.8534], ["Be", 0.5467, 0.801, 0.3199], ["O", 0.1111, 0.5324, 0.5146], ["Be", 0.5896, 0.2103, 0.3663], ["Be", 0.6486, 0.3741, 0.7074], ["Be", 0.0235, 0.6118, 0.7568], ["Be", 0.0587, 0.5396, 0.2362], ["O", 0.9539, 0.4755, 0.6061], ["Be", 0.467, 0.605, 0.3744], ["Be", 0.3398, 0.0945, 0.8641], ["Be", 0.1623, 0.0911, 0.4483], ["O", 0.2429, 0.5245, 0.5958], ["O", 0.1982, 0.8723, 0.5156], ["O", 0.4219, 0.8235, 0.3099], ["Be", 0.2378, 0.6696, 0.8167], ["Si", 0.6697, 0.0323, 0.7039], ["Be", 0.7769, 0.4044, 0.4266], ["Be", 0.0931, 0.7409, 0.303], ["Be", 0.4487, 0.93, 0.8308], ["O", 0.6798, 0.3252, 0.5746], ["O", 0.4336, 0.1059, 0.4893], ["O", 0.2679, 0.1373, 0.551], ["O", 0.2635, 0.4114, 0.7046], ["Be", 0.3982, 0.3303, 0.3955], ["O", 0.1778, 0.502, 0.8003], ["O", 0.7039, 0.2746, 0.3169], ["Si", 0.5826, 0.7747, 0.6462], ["Be", 0.8636, 0.3138, 0.7242], ["H", 0.3354, 0.2504, 0.2452], ["H", 0.7558, 0.8301, 0.2292], ["H", 0.4998, 0.3251, 0.2505], ["H", 0.2507, 0.7268, 0.2578], ["H", 0.1644, 0.6273, 0.9052], ["H", 0.2536, 0.2272, 0.8758], ["H", 0.8076, 0.8908, 0.8124], ["H", 0.2625, 0.7841, 0.8897]]}, "definitions": "The barrier for holes is the channel's valence edge less the insulator's, and that for electrons is the insulator's conduction edge less the channel's. By our own rule, the glass's valence edge passes over one filled level for every 20 anions, which in oxides usually puts it 0.2 to 0.7 eV under the highest, and with nitrogen can put it further. Its conduction edge passes over up to as many empty levels that are spread over fewer than ten atoms.", "run_times": ["r²SCAN and HSE06 on the channel in our DFT code, 2 runs (3 to 12 atoms): 22 to 28 s each on 16 vCPUs (AMD EPYC, Intel Xeon).", "melt, quench and vibrations of the glass with PET-MAD, 6 runs (145 atoms): 2,583 to 5,007 s each on 4 vCPUs (AMD EPYC).", "r²SCAN relaxation of the glass in our DFT code, 6 runs (145 atoms): 66 to 202 s each on 16 vCPUs (AMD EPYC).", "levels of the glass in our DFT code, once with HSE06 and twice with dielectric-dependent PBE0, 6 runs (145 atoms): 202 to 421 s each on 16 vCPUs (AMD EPYC, Intel Xeon).", "melt and quench of the film with PET-MAD, 16 runs (172 atoms): 2,074 to 4,682 s each on 4 vCPUs (AMD EPYC).", "relaxation of the sheet on the film with PET-MAD and D3, 16 runs (208 atoms): 339 to 946 s each on 4 vCPUs (AMD EPYC).", "r²SCAN+rVV10 relaxation of the stack in our DFT code, 16 runs (208 atoms): 47 to 109 s each on 16 vCPUs (AMD EPYC, Intel Xeon)."]}